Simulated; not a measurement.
{"formula": "Ca2IrPtSn4", "space_group": "Amm2", "property": "electric field gradients and quadrupole couplings", "method": {"name": "r²SCAN", "program": "dft", "known_error": "These runs use's own PAW data, which differ from the ground state's."}, "notes": ["The gradients are for atoms at rest. Vzz is the tensor's principal value of largest size. A coupling is the size of eQVzz/h, for the isotope's tabulated quadrupole moment Q (Stone, IAEA, INDC(NDS)-0833, 2021). A site's number counts its element's sites in the structure's order.", "Spin–orbit coupling is left out, which can move the gradients at and beside Ir, Pt and Sn. In our tests it moved some heavy elements' by next to nothing, and Bi's in Bi₂Se₃ by over half.", "We haven't compared a gradient at Pt with measurement, so the known error doesn't cover it."], "caution": "Some of these results are doubtful; see the notes after them.", "structure": {"cell": {"a": 7.609, "b": 4.348, "c": 10.933}, "sites": [["Ca", "2a", 0, 0, 0], ["Ca", "2b", 0.5, 0, 0.136], ["Ir", "2a", 0, 0, 0.2777], ["Pt", "2b", 0.5, 0, 0.858], ["Sn", "4c", 0.2011, 0, 0.7117], ["Sn", "4c", 0.2931, 0, 0.4241]], "relaxed_in": "r²SCAN", "starting_structure": "a calculated one from the Open Quantum Materials Database"}, "values": {"sites": {"Ca1": {"Vzz_1e21_V_per_m2": -3.47, "asymmetry": 0.85, "isotope": "43Ca", "quadrupole_coupling_size_MHz": 3.43, "highest_NQR_line_MHz": 0.678}, "Ca2": {"Vzz_1e21_V_per_m2": -2.54, "asymmetry": 0.97, "isotope": "43Ca", "quadrupole_coupling_size_MHz": 2.5, "highest_NQR_line_MHz": 0.482}, "Ir": {"Vzz_1e21_V_per_m2": -8.44, "asymmetry": 0.82, "Vzz_axis": "along b", "isotope": "191Ir", "quadrupole_coupling_size_MHz": 167, "highest_NQR_line_MHz": 92.1}, "Pt": {"Vzz_1e21_V_per_m2": -5.06, "asymmetry": 0.87}, "Sn1": {"Vzz_1e21_V_per_m2": 16.2, "asymmetry": 0.53}, "Sn2": {"Vzz_1e21_V_per_m2": 12.0, "asymmetry": 0.02}}}, "ground_state": {"method": "r²SCAN", "program": "dft", "energy_above_hull_meV_per_atom": 1, "magnetic_order": "none"}, "notes_on_the_results": {"notes": ["By Löwdin's projections in the DFT code, Ir's d orbitals hold 8.24 electrons, and dxy + dx²−y² − (dxz + dyz)/2 − dz² is −0.05, with z along the axis of Vzz. These counts move charge from anions to cations, so they compare only between sites with like neighbours, and to about 0.03 electron. A positive imbalance makes Vzz more positive, but uneven p orbitals, which aren't counted, often outweigh it.", "The gradient at Pt is what is left of large parts that cancel.", "The gradient at Ir is less sure than the known error says.", "At Ca1, Ca2, Pt, Sn1 and Sn2, a coarser mesh of k-points may change the gradient by up to a quarter, or by 0.04 × 10²¹ V/m² where it is small.", "Where the asymmetry is near 1, Vzz's sign and axis say little."]}, "run_times": {"this_property": ["r²SCAN single point with electric field gradients (8 atoms, 2,240 k-points): 3.6 min on 4 vCPUs (Intel Xeon).", "r²SCAN single point with electric field gradients on a coarser k-mesh as a check (8 atoms, 1,080 k-points): 79 s on 4 vCPUs (Intel Xeon).", "r²SCAN single point (8 atoms, 540 k-points): 48 s on 4 vCPUs (AMD EPYC).", "Together these used 23 vCPU-minutes."]}}